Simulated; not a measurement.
{"formula": "NaNd2RuO6", "space_group": "P2_1/c", "property": "Mössbauer parameters", "of": {"nucleus": "99Ru"}, "method": {"name": "r²SCAN", "program": "our DFT code", "known_error": "In our tests its isomer shifts missed 11 measured ones by 0.06 mm/s on average, of a range of 1.9."}, "notes": ["The parameters are for atoms at rest. Velocities are for the γ ray of 89.4 keV. The coupling is eQVzz, for the excited level's tabulated quadrupole moment Q of +231 mb (Stone, IAEA, INDC(NDS)-0833, 2021).", "The hyperfine field rests on the calculated magnetic order, leaves out its orbital and dipolar parts, which can be as large, and isn't given as a value. In our tests on two oxides, with parallel spins, it was 0.9 and 2.9 times the measured one.", "The isomer shift is against Ru metal, from the density at the nucleus by a straight line that is fitted to the measured shifts of 11 sites. Four of those are complex ions, which we calculated in salts of our own choice. We haven't compared this nucleus's calculated couplings with measured ones. Any hyperfine field from the 4f moments of Nd is left out.", "The gradients are those of the magnetic state, whose order, uneven filling of the orbitals or slight distortion can give a site a gradient or an asymmetry that the structure's symmetry forbids.", "The gradient at Ru depends on how its open d shell is filled, which spin–orbit coupling, left out here, can change. In our tests on four salts of Fe with nearly degenerate d orbitals, the splittings were mostly 1.6 to 3 times too large.", "The remaining notes are on the crystal's structure and ground state.", "Nd is calculated as trivalent, with its 4f electrons held in the core, so their moment and levels are left out. Its PAW file is pslibrary's, regenerated with an added f projector that was set by agreement with VASP.", "r²SCAN can choose the wrong magnetic order, or give one to a crystal that really has none."], "caution": "The crystal's structure or ground state is in some doubt; see the notes after the results.", "structure": {"cell": {"a": 5.501, "b": 5.923, "c": 9.564, "beta": 124.15}, "sites": [["Na", "2a", 0, 0, 0], ["Nd", "4e", 0.2266, 0.0725, 0.7472], ["Ru", "2d", 0.5, 0, 0.5], ["O", "4e", 0.1579, 0.1733, 0.4493], ["O", "4e", 0.2689, 0.7193, 0.4342], ["O", "4e", 0.3844, 0.0463, 0.2686]], "relaxed_in": "r²SCAN", "starting_structure": "a measured one from the Crystallography Open Database"}, "values": {"sites": {"Ru": {"isomer_shift_mm_per_s": 0.09, "quadrupole_coupling_mm_per_s": 0.16, "Vzz_1e21_V_per_m2": 2.03, "asymmetry": 0.23, "Vzz_axis": "towards a neighbouring O", "contact_hyperfine_field_T": null}}}, "ground_state": {"method": "r²SCAN", "program": "our DFT code", "energy_above_hull_meV_per_atom": 0, "magnetic_order_without_4f_moments": "antiferromagnetic"}, "notes_on_the_results": {"notes": ["At Ru the calculation gives a contact hyperfine field of size 49.7 T.", "By Löwdin's projections, Ru's d orbitals hold 5.96 electrons, and dxy + dx²−y² − (dxz + dyz)/2 − dz² is 0.00, with z along the axis of Vzz. These counts move charge from anions to cations, so they compare only between sites with like neighbours, and to about 0.03 electron. A positive imbalance makes Vzz more positive, but uneven p orbitals, which aren't counted, often outweigh it.", "The remaining notes are on the crystal's structure and ground state.", "Without a U, the gap in r²SCAN of a compound with moments on an open d shell can be several times too narrow.", "The ground state leaves out spin–orbit coupling, which is strong on Ru, and can change or remove the moments, and with them the order and any gap."]}, "run_times": {"this_property": ["Our DFT code, r²SCAN single point with electric field gradients (20 atoms, 150 k-points, spin-polarised): 48 s on 16 vCPUs (AMD EPYC).", "Our DFT code, r²SCAN single point (20 atoms, 150 k-points, spin-polarised): 51 s on 16 vCPUs (AMD EPYC).", "Together these used 26 vCPU-minutes."]}}